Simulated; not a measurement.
{"formula": "LaAg(CO3)2", "space_group": "C2/c", "property": "orbital make-up of the electronic states", "method": {"name": "r²SCAN, with Löwdin's projections of the states", "program": "our DFT code", "known_error": "In our tests on 61 crystals, our DFT code and VASP agreed within 0.05 eV on a centre and 1 point on a share nine times in ten, but another choice of orbitals often changes a share by 10 to 60% of itself, and typically moves a centre by 0.1 eV, or by 0.3 for an early metal's d and 0.7 for a metal's p."}, "notes": ["Our DFT code projects the states on free atoms' orbitals, made orthogonal by Löwdin's method, and our own script averages over energy, so counts and shares are approximate.", "A shell's centre is the mean energy of the middle 80% of its filled states, over all its element's atoms, and its marks are the means around their 10% and 90% points. Its count includes its share of the bonds, so a formally empty shell has one too.", "What a shell has below the lowest energy that is counted, as in the 2s bands of N, O and F, is left out, so its count can be short.", "Energies are from the valence-band top, and states are counted down to −12 eV. A shell may have gaps between its marks, so its centre is a mean and needn't be a level. Weight in a distant band can pull a mark far out, and the centre too.", "The shares of the highest filled and the lowest empty state are means over any states that are degenerate with them. Those within 0.3 eV can differ, since a flatter band nearby can outweigh that state.", "The d shell of La is wide enough to take in part of the neighbours' states, so its weight in the filled states can be too high.", "The f shell of La is empty in the free atom, so its count is mixed in from other states, and its weight in the filled states depends much on the projection.", "The remaining notes are on the crystal's structure and ground state.", "r²SCAN puts Cu's and Ag's filled d levels too high, so such a compound's gap is typically 0.8 to 1.5 eV too narrow, and can close."], "caution": "Some of these results are doubtful; see the notes after them.", "structure": {"cell": {"a": 10.209, "b": 8.422, "c": 7.611, "beta": 122.92}, "sites": [["Ag", "4e", 0, 0.0685, 0.25], ["La", "4e", 0, 0.5995, 0.25], ["C", "8f", 0.2433, 0.3719, 0.2931], ["O", "8f", 0.1013, 0.3781, 0.1309], ["O", "8f", 0.151, 0.1992, 0.7146], ["O", "8f", 0.2312, 0.0546, 0.5424]], "relaxed_in": "r²SCAN", "starting_structure": "a calculated one from the Alexandria database"}, "values": {"filled_shells": {"Ag 4d": {"electrons_per_atom": 9.9, "centre_eV": -1.53, "lower_mark_eV": -2.9, "upper_mark_eV": -0.5}, "La 5d": {"electrons_per_atom": 1.1, "centre_eV": -4.52, "lower_mark_eV": -8.0, "upper_mark_eV": -1.5}, "La 4f": {"electrons_per_atom": 0.2, "centre_eV": -3.01, "lower_mark_eV": -7.1, "upper_mark_eV": -0.9}, "C 2p": {"electrons_per_atom": 1.4, "centre_eV": -6.51, "lower_mark_eV": -7.1, "upper_mark_eV": -5.9}, "O 2p": {"electrons_per_atom": 4.7, "centre_eV": -3.71, "lower_mark_eV": -7.5, "upper_mark_eV": -1.2}}, "shares_within_0.3_eV_of_the_valence_band_top_percent": {"Ag 4d": 51, "O 2p": 36, "La 5d": 1, "La 4f": 1, "the rest": 10}, "shares_within_0.3_eV_of_the_conduction_band_bottom_percent": {"O 2p": 8, "Ag 4d": 5, "La 4f": 2, "La 5d": 2, "C 2p": 1, "the rest": 81}, "shares_of_the_highest_filled_state_percent": {"O 2p": 46, "Ag 4d": 43, "the rest": 11}, "shares_of_the_lowest_empty_state_percent": {"O 2p": 7, "Ag 4d": 6, "La 5d": 1, "La 4f": 1, "the rest": 84}}, "ground_state": {"method": "r²SCAN", "program": "our DFT code", "energy_above_hull_meV_per_atom": 34, "magnetic_order": "none"}, "notes_on_the_results": {"notes": ["The rest of the states lies in shells that aren't named, such as most elements' outer s, or in no orbital, as between the atoms. At the conduction-band bottom it is so large that the named shells are a poor description. Most metals' empty p shells aren't projected on, so their neighbours' counts and shares take in part of that weight."]}, "run_times": {"this_property": ["Our DFT code, r²SCAN single point with density of states (20 atoms, 4×4×4 k-mesh, 9×9×9 k-mesh for the density of states): 34 s on 16 vCPUs (AMD EPYC)."]}}